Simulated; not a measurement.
{"formula": "PtTe2Br", "space_group": "C2/m", "property": "relaxed structure and formation energy", "method": {"name": "r²SCAN+rVV10", "program": "our DFT code", "known_error": "On layered crystals in our tests, it missed measured formation enthalpies by 0.08 eV per atom and volumes by 1.9% on average. Its competing phases and elements may have used any of our builds. Put on one zero, their energies agreed within 0.13 meV per atom in nine of ten, but about one magnetic run in fifty ended in another state."}, "notes": ["A learned potential took the relaxation's first steps, and DFT finished it. No distortion of lower symmetry was looked for, except any that an order of spins or orbitals brings, so the crystal may be unstable against one.", "The values with spin–orbit coupling rest on a further run, with no atom moved. All the others leave it out. In our tests on six compounds, our DFT code and VASP differed by 0.01 eV per atom on average in the coupling's effect on the formation energy.", "The hull is built from a list of measured and predicted phases of these elements, in the same method. Most of those were relaxed by a learned potential and then loosely by DFT, which in a few left the potential's cell as it was.", "In our tests the cohesive energies of 22 transition metals missed by 0.4 eV per atom on average, and a compound carries its elements' errors in proportion.", "A label such as Te1 counts that element's sites, in the structure's order.", "The formation energy is relative to fcc Pt, trigonal Te and solid Br₂."], "caution": "Some of these results are doubtful; see the notes after them.", "values": {"formation_energy_eV_per_atom": -0.435, "energy_above_hull_meV_per_atom": 7, "cohesive_energy_eV_per_atom": 3.59, "band_gap_eV": 0.0, "states_at_fermi_level_per_eV_per_atom": 0.03, "unenhanced_sommerfeld_coefficient_mJ_per_K2_per_mol_of_atoms": 0.07, "density_g_per_cm3": 7.98, "volume_Å3_per_atom": 27.57, "magnetic_order": "none", "formation_energy_with_spin_orbit_eV_per_atom": -0.417, "band_gap_with_spin_orbit_eV": 0.0, "states_at_fermi_level_with_spin_orbit_per_eV_per_atom": 0.05, "dimensions_of_bonding": 2, "is_polar": false, "nearest_neighbours_Å": {"Pt–Br": 2.57, "Pt–Te": 2.63}, "neighbours": {"Pt": "1 Br at 2.57 Å and 5 Te (1 at 2.63, 2 at 2.68 and 2 at 2.71 Å) [PtBrTe₅ octahedron, angles 84 to 97°]", "Te1": "3 Pt (1 at 2.63 and 2 at 2.68 Å)", "Te2": "2 Pt at 2.71 Å and 1 Te at 2.79 Å", "Br": "1 Pt at 2.57 Å"}, "shortest_distances_of_other_pairs_Å": {"Pt–Pt": 3.93}, "lowest_mixture_of_other_formulas": [{"formula": "Pt2Te4Br", "space_group": "R-3m", "share_of_atoms": 0.778, "formation_energy_eV_per_atom": -0.45, "structure_is_by_analogy": true}, {"formula": "TeBr4", "space_group": "C2/c", "share_of_atoms": 0.139, "formation_energy_eV_per_atom": -0.4, "structure_is_from": "the Materials Project"}, {"formula": "PtTeBr", "space_group": "P4_2/mmc", "share_of_atoms": 0.083, "formation_energy_eV_per_atom": -0.429, "structure_is_from": "OQMD"}], "energy_above_that_mixture_meV_per_atom": 7}, "structure": {"cell": {"a": 13.501, "b": 4, "c": 9.637, "beta": 122.05}, "sites": [["Pt", "4i", 0.1237, 0, 0.3149], ["Te", "4i", 0.3539, 0, 0.4854], ["Te", "4i", 0.3815, 0, 0.8778], ["Br", "4i", 0.0976, 0, 0.803]], "relaxed_in": "r²SCAN+rVV10", "before_relaxation": {"source": "a calculated one from the Alexandria database", "space_group": "C2/m", "cell": {"a": 13.942, "b": 4.066, "c": 9.76, "beta": 122.59}, "sites": [["Pt", "4i", 0.1246, 0, 0.3149], ["Te", "4i", 0.3507, 0, 0.4856], ["Te", "4i", 0.3827, 0, 0.877], ["Br", "4i", 0.0918, 0, 0.802]]}}, "notes_on_the_results": {"notes": ["The states at the Fermi level are averaged over about 0.1 eV. Its bands overlap so little that this average may be what gives it most of them, so they and the Sommerfeld coefficient are only rough.", "Through its 5 Te and 1 Br, Pt shares edges with 4 Pt.", "The strongest bonds, judged by their lengths, form layers, and the shortest contact between those is Te–Br at 3.50 Å.", "Learned potentials relaxed some other structures of this formula and put them higher, and DFT didn't calculate them, so one may still be lower.", "The relaxed crystal is itself among the listed phases, one from Alexandria.", "No lower state came from starting with parallel spins.", "Any gap is under 0.05 eV, as the valence and conduction bands touch or nearly do.", "With spin–orbit coupling it has no gap, as the valence and conduction bands overlap by at least 0.04 eV. Without it there is none, as they touch.", "Its bands, in r²SCAN+rVV10, touch or overlap only slightly, and that functional can close a real gap."]}, "run_times": {"relaxation_and_ground_state": ["The learned potential PET-MAD, first guess at the structure, which DFT may not use (8 atoms): 13 s on 4 vCPUs (AMD EPYC).", "Our DFT code, r²SCAN+rVV10 single point, 3 runs (8 atoms): from 15 s (144 k-points, light settings) to 34 s (48 k-points, spin-polarised) on 4 vCPUs (Intel Xeon), summing to 65 s.", "Our DFT code, r²SCAN+rVV10 single point, 2 runs (8 atoms, 144 k-points, spin-polarised, light settings): 5 to 11 s each on 16 vCPUs (Intel Xeon).", "Our DFT code, r²SCAN+rVV10 relaxation, 2 runs (8 atoms): 28 s (108 k-points, 10 steps) and 31 s (400 k-points, 6 steps) on 16 vCPUs (Intel Xeon).", "Our DFT code, r²SCAN+rVV10 single point with band energies, 2 runs (8 atoms, 200 k-points): 7 s (bands at 15 k-points) and 15 s (bands at 284 k-points) on 16 vCPUs.", "Our DFT code, r²SCAN+rVV10 single point with density of states (8 atoms, 108 k-points, 864-point k-mesh for the density of states): 18 s on 16 vCPUs (Intel Xeon).", "Our DFT code, r²SCAN+rVV10+SOC single point with density of states (8 atoms, 108 k-points, 864-point k-mesh for the density of states): 1.9 min on 16 vCPUs (AMD EPYC).", "Our DFT code, r²SCAN+rVV10+SOC single point with band energies (8 atoms, 108 k-points, bands at 11 k-points): 9 s on 16 vCPUs (AMD EPYC).", "Together these used 69 vCPU-minutes."]}}